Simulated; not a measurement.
{"formula": "CoPdPt", "space_group": "Cmcm", "property": "relaxed structure and formation energy", "method": {"name": "r²SCAN", "program": "dft", "known_error": "On magnetic metals in our tests, it missed measured formation enthalpies by 0.08 eV per atom and volumes by 2% on average. Its competing phases and elements may have used any of our builds. Put on one zero, their energies agreed within 0.13 meV per atom in nine of ten, but about one magnetic run in fifty ended in another state."}, "notes": ["A learned potential took the relaxation's first steps, and DFT finished it. No distortion of lower symmetry was looked for, except any that an order of spins or orbitals brings, so the crystal may be unstable against one.", "The values with spin–orbit coupling rest on a further run, with no atom moved and the spins started along c. All the others leave it out.", "The hull is built from a list of measured and predicted phases of these elements, in the same method. Most of those were relaxed by a learned potential and then loosely by DFT, which in a few left the potential's cell as it was.", "In our tests the cohesive energies of 22 transition metals missed by 0.4 eV per atom on average, and a compound carries its elements' errors in proportion.", "The states at the Fermi level are averaged over about 0.1 eV.", "The formation energy is relative to ferromagnetic fcc Co (lower in r²SCAN than its usual form), fcc Pd (ferromagnetic in r²SCAN, unlike the real metal; the moments lower that metal by about 10 meV per Pd atom) and fcc Pt.", "Our list of phases has no other structure of this formula, so none was compared.", "r²SCAN puts the magnetic metals Cr, Fe and Co too low in energy beside many of their compounds, so one that has been made can seem unstable, most of all where that element is among its competing phases. In our tests, the formation energies of CoSb, Co₂P, Zr₂Co, HfCo₂, FeGe, FeSi and Cr₃Si lay about 0.1 to 0.2 eV per atom above measured ones, but those of Pt's alloys with Cr or Fe (CrPt₃, FePt, FePt₃ and Fe₃Pt) lay about as far below.", "r²SCAN can give a metal moments that are too large, or that the real one lacks, and can choose the wrong order."], "values": {"formation_energy_eV_per_atom": -0.106, "energy_above_hull_meV_per_atom": 0, "cohesive_energy_eV_per_atom": 4.94, "band_gap_eV": 0.0, "states_at_fermi_level_per_eV_per_atom": 0.67, "unenhanced_sommerfeld_coefficient_mJ_per_K2_per_mol_of_atoms": 1.59, "density_g_per_cm3": 14.38, "volume_Å3_per_atom": 13.87, "magnetic_order": "ferromagnetic", "kind_of_order_is_decided_in_this_method": true, "net_moment_μB_per_formula_unit": 2.82, "formation_energy_with_spin_orbit_eV_per_atom": -0.097, "band_gap_with_spin_orbit_eV": 0.0, "states_at_fermi_level_with_spin_orbit_per_eV_per_atom": 0.7, "dimensions_of_bonding": 3, "is_polar": false, "nearest_neighbours_Å": {"Co–Co": 2.37, "Co–Pd": 2.51, "Co–Pt": 2.63}, "neighbours": {"Co": "4 Co (2 at 2.37 and 2 at 2.70 Å), 1 Pd at 2.51 Å and 6 Pt (4 at 2.63 and 2 at 2.65 Å)", "Pd": "1 Co at 2.51 Å, 6 Pd (2 at 2.70 and 4 at 2.79 Å) and 5 Pt (4 at 2.85 and 1 at 2.87 Å) [cuboctahedron]", "Pt": "6 Co (4 at 2.63 and 2 at 2.65 Å), 2 Pt at 2.70 Å and 5 Pd (4 at 2.85 and 1 at 2.87 Å)"}, "lowest_mixture_of_other_formulas": [{"formula": "CoPdPt2", "space_group": "P4/mmm", "share_of_atoms": 0.553, "formation_energy_eV_per_atom": -0.133, "structure_is_by_analogy": true}, {"formula": "Co3Pt", "space_group": "P6_3/mmc", "share_of_atoms": 0.228, "formation_energy_eV_per_atom": -0.117, "structure_is_from": "the Materials Project"}, {"formula": "CoPd8", "space_group": "I4/mmm", "share_of_atoms": 0.22, "formation_energy_eV_per_atom": -0.021, "structure_is_from": "OQMD"}], "energy_above_that_mixture_meV_per_atom": -2}, "structure": {"cell": {"a": 2.701, "b": 15.324, "c": 4.022}, "sites": [["Co", "4c", 0, 0.0412, 0.25], ["Pd", "4c", 0, 0.2051, 0.25], ["Pt", "4c", 0, 0.3927, 0.25]], "relaxed_in": "r²SCAN", "before_relaxation": {"source": "a calculated one from the Alexandria database", "space_group": "Cmcm", "cell": {"a": 2.719, "b": 15.437, "c": 4.052}, "sites": [["Co", "4c", 0, 0.0404, 0.25], ["Pd", "4c", 0, 0.2049, 0.25], ["Pt", "4c", 0, 0.3923, 0.25]]}}, "run_times": {"relaxation_and_ground_state": ["The learned potential PET-OMat, first guess at the structure, which DFT may not use (6 atoms): 10 s on 4 vCPUs (AMD EPYC).", "r²SCAN single point, 8 runs (6 atoms): from 8 s (120 k-points, spin-polarised) to 29 s (800 k-points, spin-polarised, light settings) on 4 vCPUs (AMD EPYC), summing to 2.7 min.", "r²SCAN single point, 10 runs (spin-polarised): from 10 s (12 atoms, 280 k-points, light settings) to 94 s (24 atoms, 200 k-points, light settings) on 16 vCPUs (AMD EPYC), summing to 4.5 min.", "r²SCAN relaxation, 4 runs (spin-polarised): from 12 s (6 atoms, 450 k-points, 5 steps) to 36 s (12 atoms, 594 k-points, 5 steps) on 16 vCPUs (AMD EPYC), summing to 94 s.", "r²SCAN single point with band energies (6 atoms, 1,188 k-points, bands at 432 k-points, spin-polarised): 20 s on 16 vCPUs (AMD EPYC).", "r²SCAN single point with density of states (6 atoms, 288 k-points, 2,304-point k-mesh for the density of states, spin-polarised): 15 s on 16 vCPUs (AMD EPYC).", "r²SCAN+SOC single point with density of states (6 atoms, 288 k-points, 2,304-point k-mesh for the density of states): 39 s on 16 vCPUs (AMD EPYC).", "Together these used 2.1 vCPU-hours."]}}